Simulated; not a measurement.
{"formula": "Sr3Ca12Al", "space_group": "P4/mmm", "property": "orbital make-up of the electronic states", "method": {"name": "r²SCAN, with Löwdin's projections of the states", "program": "our DFT code", "known_error": "In our tests on 61 crystals, our DFT code and VASP agreed within 0.05 eV on a centre and 1 point on a share nine times in ten, but another choice of orbitals often changes a share by 10 to 60% of itself, and typically moves a centre by 0.1 eV, or by 0.3 for an early metal's d and 0.7 for a metal's p."}, "notes": ["Our DFT code projects the states on free atoms' orbitals, made orthogonal by Löwdin's method, and our own script averages over energy, so counts and shares are approximate.", "A shell's centre is the mean energy of the middle 80% of its filled states, over all its element's atoms, and its marks are the means around their 10% and 90% points. Its count includes its share of the bonds, so a formally empty shell has one too.", "Energies are from the Fermi level, and states are counted down to −17 eV. A shell may have gaps between its marks, so its centre is a mean and needn't be a level. Weight in a distant band can pull a mark far out, and the centre too.", "Densities of states are of both spins, and are converged to about 5%, except beside narrow peaks and in dips. Those at the Fermi level are averaged over about 0.1 eV, so beside a steep edge they take in its tail.", "The rest of the states lies in shells that aren't named, such as most elements' outer s, or in no orbital, as between the atoms. Most metals' empty p shells aren't projected on, so their neighbours' counts and shares take in part of that weight.", "The empty d shells of Sr and Ca are projected on for the shares, and not for the counts.", "The d shells of Sr and Ca are wide enough to take in part of the neighbours' states, so their weight at the Fermi level can be too high."], "values": {"filled_shells": {"Al 3p": {"electrons_per_atom": 3.7, "centre_eV": -1.13, "lower_mark_eV": -2.4, "upper_mark_eV": -0.3}}, "states_at_the_fermi_level_per_eV_per_atom": 0.92, "mean_states_per_eV_per_atom_in_ranges_from_the_fermi_level": {"−1.5 to 0 eV": 0.8, "−0.3 to 0 eV": 1.12, "0 to 0.3 eV": 0.9, "0 to 1.5 eV": 1.49}, "shares_at_the_fermi_level_percent": {"Ca 3d": 48, "Sr 4d": 22, "Al 3p": 4, "the rest": 26}, "states_at_the_fermi_level_per_eV_per_atom_of_its_element": {"Sr 4d": 1.08, "Ca 3d": 0.58, "Al 3p": 0.59}}, "structure": {"cell": {"a": 5.599, "c": 21.65}, "sites": [["Sr", "1a", 0, 0, 0], ["Sr", "2g", 0, 0, 0.2678], ["Ca", "1c", 0.5, 0.5, 0], ["Ca", "1d", 0.5, 0.5, 0.5], ["Ca", "2h", 0.5, 0.5, 0.2715], ["Ca", "4i", 0, 0.5, 0.1346], ["Ca", "4i", 0, 0.5, 0.4026], ["Al", "1b", 0, 0, 0.5]], "relaxed_in": "r²SCAN", "starting_structure": "a calculated one from the Alexandria database"}, "ground_state": {"method": "r²SCAN", "program": "our DFT code", "energy_above_hull_meV_per_atom": 50, "magnetic_order": "none"}, "notes_on_the_results": {"notes": ["Within 1.5 eV of the Fermi level the density of states, per eV and atom and averaged over about 0.1 eV, is highest (1.99) at +1.10 eV. Within 1.5 eV of the Fermi level it is lowest (0.53) at the lower end of that range."]}, "run_times": {"this_property": ["Our DFT code, r²SCAN single point with density of states, 2 runs (16 atoms, 147 k-points, 432-point k-mesh for the density of states): 37 to 43 s each on 16 vCPUs (AMD EPYC).", "Of these, the runs added for the analysis of the shells (methods run: r²SCAN) used 11 vCPU-minutes.", "Of these, the runs added for the analysis of the Fermi level (methods run: r²SCAN) used 9.9 vCPU-minutes.", "A calculation may also rest on runs that weren't added for it."]}}